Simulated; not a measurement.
{"formula": "FrAmF6", "space_group": "R-3", "property": "magnetic ground state among collinear orders", "method": {"name": "r²SCAN", "program": "dft", "known_error": "On compounds of Ce, Yb and the actinides in our tests, it told rightly whether a magnet has a net moment or is an antiferromagnet in 29 of 41, and gave moments to 30 of 43 that have no magnetic order."}, "notes": ["The moments are spins alone, and a site's is that within a sphere whose radius is about 0.4 of its atom's shortest bond.", "The values with spin–orbit coupling rest on a further run, with no atom moved and the spins started along c. All the others leave it out.", "Nearly all the compounds of Am and Fr from which the hull is built are copies of like elements' compounds, so a missing competing phase is likelier than usual.", "A partly filled 5f shell has several states in r²SCAN, and a calculation can end in one that is up to 0.1 eV per atom above the lowest, with another gap and another ranking of the magnetic orders. In our tests against measurement, r²SCAN bound trivalent americium too weakly, by about 0.8 eV for each Am atom, and tetravalent by 0.4. So it can make americium divalent where it really isn't.", "The moments on americium are the spins alone, without the orbital moment. In trivalent americium, the usual kind, the orbital moment cancels the spin, so americium may really have no moment.", "r²SCAN puts the filled 5f levels of americium too high and the empty ones too low, so the real gap may be much wider than r²SCAN's, as it was by 1.5 to 2 eV in our tests of three dioxides.", "With spin–orbit coupling a gap in r²SCAN is usually too narrow, so it needn't be nearer the real one than the gap without."], "caution": "Some of these results are doubtful; see the notes after them.", "structure": {"cell": {"a": 8.12, "c": 8.39}, "sites": [["Fr", "3a", 0, 0, 0], ["Am", "3b", 0, 0, 0.5], ["F", "18f", 0.0472, 0.2223, 0.6458]], "relaxed_in": "r²SCAN", "starting_structure": "a guess, made by putting other elements into another crystal's structure, with its cell estimated from like compounds, by learned potentials and a fit to DFT's volumes"}, "values": {"magnetic_order": "ferromagnetic", "kind_of_order_is_decided_in_this_method": false, "net_moment_μB_per_formula_unit": 4.0, "magnetisation_T": 0.29, "site_moments_μB": {"Am": 3.81, "F": -0.06}, "with_spin_orbit": {"sizes_of_spin_moments_μB": {"Am": 3.61}, "net_spin_moment_μB_per_formula_unit": 3.86}, "without_it_on_the_same_k_points": {"sizes_of_spin_moments_μB": {"Am": 3.81}, "net_spin_moment_μB_per_formula_unit": 4.0}, "list_of_orders": [{"order": "parallel spins", "energy_meV_per_magnetic_atom": 0}, {"order": "spins opposed in 1/3 of the Am–Am pairs at 5.46 Å", "energy_meV_per_magnetic_atom": 0.0}, {"order": "spins opposed in half of the Am–Am pairs at 5.46 Å", "energy_meV_per_magnetic_atom": 0.1}, {"order": "spins opposed in 2/3 of the Am–Am pairs at 5.46 Å", "energy_meV_per_magnetic_atom": 0.1}, {"order": "spins opposed in all of the Am–Am pairs at 5.46 Å", "energy_meV_per_magnetic_atom": 0.2}]}, "ground_state": {"method": "r²SCAN", "program": "dft", "energy_above_hull_meV_per_atom": 0}, "notes_on_the_results": {"notes": ["By their coarse meshes of k-points, the list's energies can be several meV off.", "The lowest orders that were compared lie within 1 meV per magnetic atom of each other, so in this method the crystal would order only below about 10 K, if at all, unless other pairs of spins couple more strongly.", "The magnetic order is undecided, since the lowest states are too close to rank with confidence. One of them has opposed spins and no net moment, and the values are for another.", "This is the lowest state found from five collinear starts. The list's distances and energies, per Am, are from rougher runs with fewer k-points, on the structure relaxed from parallel spins. With the full k-points, and relaxed only where that promised a gain, the best other state lies within 0.1 meV per Am of it."]}}